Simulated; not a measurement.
{"property": "binding energies and charge levels of a defect pair", "host": "litharge-type SnO", "formula": "SnO", "space_group": "P4/nmm", "defect": "an interstitial H next to an interstitial H", "symbol": "H_i–H_i", "method": "The defects' values and the gaps are calculated by DFT, and not measured. The main ones are the hybrid HSE06's, with r²SCAN's beside them where those were obtained. The program is the DFT code, a plane-wave PAW code, at 420 eV, with one mean-value k-point in each supercell. In every functional the cell is held at r²SCAN's lattice, and the host's sites and the distances between them are r²SCAN's. At each charge r²SCAN relaxed many starts in the small cell (sites, bonds made or broken, spins and random moves), and the best of those in the main cell. HSE06 then relaxed the best few at the charges that might be stable, with further starts where a carrier might settle on one atom. Charged cells have Kumagai and Oba's correction (Phys. Rev. B 89, 195205), by our own code, with the static permittivity. Band edges are the perfect crystal's in the same functional, a hybrid's from a coarse mesh plus r²SCAN's change to a fine one, and they aren't shifted to the measured gap. As a check of the size, r²SCAN's lowest structures were relaxed again in the large cell. There is no spin–orbit coupling, dispersion term or vibrational energy. Each run's spin is collinear and fixed. Open shells with no net spin were tried only on dangling bonds in a covalent crystal, or where some moments had turned over by themselves. Holes on separate anions were mostly tried only with parallel spins, so their net spin is undecided.", "known_error": "Against 60 measured levels of pairs, most of them in Si and none a deep one in an oxide, this method's HSE06 missed by 0.09 eV on average and by at most 0.42, so close levels or spins may be in the wrong order, and 14 of the 60 came out metastable or at or beyond a band's edge. Against 18 measured binding energies HSE06 missed by 0.21 eV on average and by at most 0.74, nearly always binding too strongly. Other functionals' values weren't checked against measurements. Levels in wide-gap oxides and nitrides are probably less sure, since they move with the share of exact exchange. The large cell moved about 95% of r²SCAN's levels and bindings by 0.09 eV or less, though it tends to move a layered host's further. Searching 61 defects again, with three times the random moves, found a lower state in HSE06 for 5 of them, by 0.2 to 0.5 eV, and at 7 of 183 stable charges.", "definitions": "The two parts are nearest neighbours of their kinds of site, and an interstitial lies beside its partner or on an atom beside it. A binding energy is the separate parts' energy less the pair's, so it's positive where they attract. At a fixed charge the parts share it in the cheapest way that their counted states allow, which may leave a hole (h⁺) or an electron (e⁻) to the crystal. At a given Fermi level each has its own stable charge, and electrons come and go at that level. A neutral defect is the lowest of its neutral state and its charged ones with their carriers given to the crystal, at the band's edge or self-trapped. Each charge has the lowest sites, shape and spin that were found for it, so a level may join states on unlike sites. Levels are thermodynamic. Stable charges, structures and unlabelled values are HSE06's. A level at or just beyond an edge is of a localised state, and may lie inside the real gap, above all where HSE06's is too narrow. Another functional's values are for the same charges, from its own valence band, and may lie outside its own gap. They're left out where no such state was obtained in it, or its lowest isn't counted. A state isn't counted if a carrier has over 30% of its weight spread on the far half of the atoms, so shallow, hydrogen-like levels are missing, and such a donor or acceptor shows as charged across the gap. Nor is one in which the host breaks down at an extreme charge, by joining its anions with more holes than the parts bring or by further atoms leaving their sites, though most that have a milder charge's shape do count, as do most pairs with v_O at +2. Such states weren't searched in full. A state's energy is its cell's less the perfect cell's, with its electrons exchanged at the valence band's top and no reservoir for its atoms. Its nearest atoms are in Å from its middle. An atom's moment is the spin in its share of the cell, which can be a neighbour's dangling bond's. A small v is a vacancy.", "notes_with_values_in_HSE06_unless_they_name_another_method": [], "band_gap_eV": {"HSE06": 0.61, "r2SCAN": 0.37}, "binding_energies": {"at_fixed_charge": [{"reaction": "H_i(+1) + H_i(+1) → H_i–H_i(+2)", "binding_eV": {"HSE06": 0.21, "r2SCAN": 0.15, "r2SCAN_in_the_large_cell": 0.14}}, {"reaction": "H_i(+1) + H_i(+1) + 2 e⁻ → H_i–H_i(0)", "binding_eV": {"HSE06": 1.28}}], "by_fermi_level_in_HSE06": [{"fermi_level": "the valence band's top", "reaction": "H_i(+1) + H_i(+1) → H_i–H_i(+2)", "binding_eV": {"HSE06": 0.21}}, {"fermi_level": "mid-gap", "reaction": "H_i(+1) + H_i(+1) + 2 e⁻ → H_i–H_i(0)", "binding_eV": {"HSE06": 0.67}}, {"fermi_level": "the conduction band's bottom", "reaction": "H_i(+1) + H_i(+1) + 2 e⁻ → H_i–H_i(0)", "binding_eV": {"HSE06": 1.28}}], "between_neutral_defects_in_HSE06": {"binding_eV": {"HSE06": 1.28}, "with_their_carriers_in_the_crystal": ["H_i(+1)"]}}, "stable_charges_in_HSE06": [2, 0], "charge_transition_levels": [{"transition": "(+2/0)", "above_valence_band_eV": {"HSE06": 0.08, "r2SCAN": -0.27, "r2SCAN_in_the_large_cell": -0.29}, "below_conduction_band_in_HSE06_eV": 0.54}], "parts_alone": {"H_i": {"stable_charges_in_HSE06": [1], "charge_transition_levels": [], "levels_at_or_just_beyond_an_edge_in_HSE06": [{"transition": "(+1/-1)", "above_valence_band_eV": {"HSE06": 0.71, "r2SCAN": 0.43, "r2SCAN_in_the_large_cell": 0.43}, "below_conduction_band_in_HSE06_eV": -0.1}]}}, "states": [{"method": "HSE06", "charge": 2, "stable_for_fermi_levels_eV": [0.0, 0.08], "net_spin_μB": 0, "structure": "One O lies between the sites, with 1 H at 0.98 Å, 3 Sn at 2.22 to 2.33 Å and 3 O at 2.55 to 2.72 Å. One H lies between the sites, with 1 O at 0.98 Å. One H lies between the sites, with 1 O at 0.98 Å. A 4-fold site of O is empty, 1.01 Å from the O, 2.30 Å from the H and 1.99 Å from the H. Of the host's other atoms, these have drawn apart: Sn–O from 2.22 to 3.23 Å.", "energy_eV": {"HSE06": -30.698}, "of_which_Kumagai_Oba_correction_eV": 0.339, "nearest_atoms": ["O 0.30 -0.43 0.54", "H -0.91 1.34 -1.57", "H 0.93 -0.47 1.29", "O -1.47 1.14 -0.80", "Sn 1.55 -0.49 -1.29", "Sn -0.23 1.77 0.91", "Sn -0.29 -2.66 0.94", "Sn 1.61 -0.44 3.66", "O -2.00 -2.28 -0.32", "Sn -2.38 -0.68 -1.68", "O 1.49 -2.50 -0.35", "O -0.37 3.57 -0.36", "O 1.58 1.71 -0.23", "Sn -0.32 1.47 -4.13", "Sn -2.21 3.65 -1.54", "O 3.36 -0.46 -0.25"], "next_state_found": {"method": "HSE06", "higher_by_eV": {"HSE06": 0.06}, "net_spin_μB": 0, "structure": "One H lies between the sites, with 1 O at 0.98 Å. One H lies between the sites, with 1 O at 0.98 Å. Those two atoms are 3.55 Å apart. Of the host's other atoms, these have drawn apart: Sn–O from 2.22 to 3.18 Å and Sn–O from 2.22 to 3.18 Å."}}, {"method": "HSE06", "charge": 0, "stable_for_fermi_levels_eV": [0.08, 0.61], "net_spin_μB": 0, "structure": "One H lies between the sites, with 1 H at 0.75 Å and 1 Sn at 2.30 Å. One H lies between the sites, with 1 H at 0.75 Å, 4 O at 2.28 to 2.29 Å and 5 Sn at 2.38 to 2.69 Å. Those two atoms are 0.75 Å apart.", "energy_eV": {"HSE06": -30.541}, "of_which_Kumagai_Oba_correction_eV": 0, "nearest_atoms": ["H 0.00 0.00 -0.38", "H 0.00 0.00 0.38", "O -1.92 0.00 1.61", "O 0.01 1.92 1.61", "O 0.01 -1.93 1.60", "O 1.93 -0.01 1.60", "Sn 0.02 -0.01 -2.67", "Sn 0.01 -0.01 2.76", "Sn -1.88 1.89 0.42", "Sn -1.88 -1.90 0.41", "Sn 1.90 1.88 0.41", "Sn 1.90 -1.90 0.40"], "next_state_found": {"method": "HSE06", "higher_by_eV": {"HSE06": 0.5}, "net_spin_μB": 0, "structure": "One O lies between the sites, with 2 H at 0.98 to 2.31 Å, 3 Sn at 2.26 to 2.33 Å and 2 O at 2.57 Å. One H lies between the sites, with 2 Sn at 1.87 to 2.00 Å. One H lies between the sites, with 1 O at 0.98 Å. A 4-fold site of O is empty, 1.06 Å from the O, 1.35 Å from the H and 2.04 Å from the H."}}], "search": {"charges_tried": [-2, -1, 0, 1, 2], "r2SCAN_relaxations_in_the_small_cell": 304, "r2SCAN_relaxations_in_the_main_cell": 27, "HSE06_relaxations": 7}, "host_crystal": {"lattice": "relaxed in r²SCAN", "primitive_cell_Å": ["3.8076 0.0000 0.0000", "0.0000 3.8076 0.0000", "0.0000 0.0000 4.9395"], "atoms_Å": ["Sn 0.9519 0.9519 1.1471", "Sn 2.8557 2.8557 3.7924", "O 2.8557 0.9519 0.0000", "O 0.9519 2.8557 0.0000"], "static_permittivity_in_r2SCAN_xx_yy_zz": [20.8, 20.8, 11.6], "supercells": {"small": {"atoms": 72, "nearest_image_Å": 11.3}, "main": {"atoms": 120, "nearest_image_Å": 13, "matrix": [[-1, -2, 2], [2, 1, 2], [-2, 3, 0]], "k_point": [0.23, -0.23, -0.25]}, "large": {"atoms": 240, "nearest_image_Å": 17}}}, "run_times": ["search of many r²SCAN relaxations, four at a time, in the small cell, 7 runs (73 to 74 atoms): 1,006 to 2,041 s each on 16 vCPUs (AMD EPYC).", "r²SCAN relaxation, in the main cell, 28 runs: 53 to 245 s each on 8 vCPUs (AMD EPYC, Intel Xeon).", "HSE06 band edges, in the primitive cell (4 atoms): 7 s on 32 vCPUs (AMD EPYC).", "r²SCAN band edges, in the primitive cell, 2 runs (4 atoms): 6 to 8 s each on 32 vCPUs (AMD EPYC).", "HSE06 relaxation, in the main cell, 8 runs: 6 to 8 s each on one H100.", "r²SCAN relaxation, in the large cell, 3 runs: 5 to 7 s each on one H100."]}